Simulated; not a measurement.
{"formula": "Fe3Al", "space_group": "Pm-3m", "property": "surface energy and work function", "of": {"face": "(1 0 0)", "terminations": ["2 Fe, with FeAl at 1.82 Å beneath it as cut", "FeAl, with 2 Fe at 1.82 Å beneath it as cut"]}, "method": {"name": "r²SCAN on a slab", "program": "dft", "known_error": "In our r²SCAN tests on four faces of Fe and Ni, work functions were 0.25 to 1.0 eV too low, and Fe's mean surface energy matched measurement; other magnets' are untested."}, "notes": ["The slab was started in the crystal's magnetic order, and no other was tried at the face.", "The surface stress is rough: in our test on one face of a metal, it went from 0.8 to 1.9 N/m with the mesh and the thickness.", "The moments are sizes, for each element's outermost atoms, however deep those lie. Each is within a sphere whose radius is about 0.4 of its atom's shortest bond, so a change in that bond at the face changes the value by that alone.", "The cut breaks 30.1 Fe–Al (2.58 Å) and 30.1 Fe–Fe (2.58 Å) bonds per nm², for the two new faces together.", "The slab's two sides differ, so its energy and stress are their means, and any pair of numbers is in the order of the terminations.", "The slab is bare and stoichiometric. A learned potential (PET-OMat) chose its cut and starting positions, from which r²SCAN relaxed it, with its middle held. A reconstruction may have been missed, and no other thickness was tried.", "The remaining notes are on the crystal's structure and ground state.", "r²SCAN puts the magnetic metals Cr, Fe and Co too low in energy beside many of their compounds, so one that has been made can seem unstable, most of all where that element is among its competing phases.", "r²SCAN can give a metal moments that are too large, or that the real one lacks, and can choose the wrong order."], "caution": "The crystal's structure or ground state is in some doubt; see the notes after the results.", "values": {"mean_surface_energy_J_per_m2": 2.35, "work_function_eV": [4.61, 4.59], "mean_tensile_surface_stress_averaged_over_directions_N_per_m": 2.1, "outer_atoms_move_out_from_slab_middle_A": [{"Fe": -0.04}, {"Fe": -0.08, "Al": 0.1}], "moment_within_spheres_of_topmost_atoms_μB": [{"Fe": 2.97}, {"Fe": 2.77}], "their_moment_within_spheres_in_the_crystal_μB": [{"Fe": 2.58}, {"Fe": 2.58}]}, "structure": {"cell": {"a": 3.643}, "sites": [["Fe", "3c", 0, 0.5, 0.5], ["Al", "1a", 0, 0, 0]], "relaxed_in": "r²SCAN", "starting_structure": "a calculated one from the Open Quantum Materials Database", "slab": {"atoms": 12, "thickness_A": 10.9, "surface_cell": {"a": 3.64, "b": 3.64, "gamma": 90.0}}}, "ground_state": {"method": "r²SCAN", "program": "dft", "energy_above_hull_meV_per_atom": 12, "magnetic_order": "ferromagnetic"}, "notes_on_the_results": {"notes": ["The remaining notes are on the crystal's structure and ground state.", "The crystal lies 12 meV per atom above another structure of this formula, one from our own calculations in space group R-3m."]}, "run_times": {"this_property": ["The learned potential PET-OMat, first guess at the structure, which DFT may not use (4 atoms): 12 s on 4 vCPUs (AMD EPYC).", "The learned potential PET-OMat, screening and relaxations of candidate slabs, 3 runs (at most 96 atoms): from 28 s (1 face) to 2.1 min (8 faces) on 16 vCPUs (AMD EPYC), summing to 3.0 min.", "r²SCAN relaxation in a fixed cell, 4 runs (spin-polarised, cell with vacuum): from 14 s (20 atoms, 49 k-points, 4 steps) to 44 s (32 atoms, 35 k-points, 5 steps) on 16 vCPUs (AMD EPYC), summing to 1.8 min.", "r²SCAN single point, 5 runs (spin-polarised): from 17 s (20 atoms, 121 k-points, cell with vacuum) to 73 s (32 atoms, 88 k-points, cell with vacuum) on 16 vCPUs (AMD EPYC), summing to 3.1 min.", "r²SCAN single point, 3 runs (4 atoms, spin-polarised): from 24 s (4,050 k-points) to 64 s (4,290 k-points) on 4 vCPUs (AMD EPYC), summing to 2.4 min.", "Together these used 2.3 vCPU-hours.", "These runs were for 4 cuts of its faces together."]}}